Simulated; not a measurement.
{"formula": "PtS", "space_group": "P4_2/m", "property": "electronic permittivity and Born charges", "method": {"name": "HSE06 perturbation theory, with the ions held, on the structure from r²SCAN", "program": "dft", "known_error": "In our tests of HSE06 on 19 crystals without moments, the electronic permittivity was typically 2% from the measured one, and at worst 35% too low."}, "notes": ["The structure's stability wasn't tested in HSE06.", "The values leave out spin–orbit coupling.", "The remaining notes are on the crystal's structure and ground state.", "A real form can lie above another if it is made at high pressure or temperature. DFT can also misrank two forms, as r²SCAN puts rutile above anatase, and hcp Co above bcc."], "caution": "Some of these results are doubtful; see the notes after them.", "structure": {"cell": {"a": 6.449, "c": 6.618}, "sites": [["Pt", "2c", 0, 0.5, 0], ["Pt", "2e", 0, 0, 0.25], ["Pt", "4j", 0.4709, 0.2557, 0], ["S", "8k", 0.1936, 0.3073, 0.227]], "relaxed_in": "r²SCAN", "starting_structure": "a calculated one from the Materials Project"}, "values": {"electronic_permittivity": null, "refractive_index": null, "principal_refractive_indices": null, "birefringence": null, "reflectance_below_the_gap": null, "electronic_polarisability_Å3_per_formula_unit": null, "electronic_permittivity_tensor": null, "born_charges_e": null}, "ground_state": {"method": "r²SCAN", "program": "dft", "energy_above_hull_meV_per_atom": 36, "magnetic_order": "none"}, "notes_on_the_results": {"notes": ["The numbers that follow are only as calculated, and are too unsure to count as results. The response to a field didn't converge with the k-points of our usual mesh, and no finer one was run.", "Electronic permittivity ε∞, with the ions held: 11.96 in the plane of a and b and 12.46 along c, with a mean of 12.12. Well below the gap and above the vibrations, the mean gives a refractive index of 3.482, and the birefringence is 0.072, with the higher index for a field along c.", "Born charges in e, as means over directions: Pt1 −0.35 (principal values −1.56, −0.38 and +0.89), Pt2 −0.59 (principal values −1.83, +0.03 and +0.03), Pt3 −0.46 (principal values −1.42, −0.09 and +0.13), S +0.46 (principal values +0.16, +0.53 and +0.71).", "Where the gap without exact exchange is narrow or closed, as it is here, HSE06's electronic permittivity can be far off.", "The remaining notes are on the crystal's structure and ground state.", "The crystal lies 36 meV per atom above another structure of this formula, a measured one (COD 1011334) in space group P4_2/mmc.", "In r²SCAN, a gap as narrow as this crystal's is often half the real one, or less."]}, "run_times": {"this_property": ["HSE06 single point (16 atoms, 36 k-points): 79 s on 16 vCPUs (AMD EPYC).", "HSE06 DFPT permittivity and Born charges with their ground state (16 atoms, 36 k-points): 13 min on 16 vCPUs (AMD EPYC).", "Together these used 3.9 vCPU-hours."]}}